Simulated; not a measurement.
{"formula": "LiTlPtF6", "space_group": "P-31c", "property": "Bader charges", "method": {"name": "r²SCAN, with Bader's analysis of the density", "program": "our DFT code", "known_error": "In our tests on over 100 crystals, our DFT code's and VASP's mean charges of an element differed by 0.01 e in the median, and by about 0.3 e at most, in perchlorates, where our DFT code's match a calculation with all the electrons."}, "notes": ["A Bader charge is not an oxidation state: in a salt it's usually smaller, and in an alloy it also counts how the atoms share the space.", "Our own script averages the atoms' charges, and gives any maximum of the density on a bond between two like atoms of a non-metal or metalloid to those atoms.", "The values leave out spin–orbit coupling.", "The remaining notes are on the crystal's structure and ground state.", "In our tests on compounds of Rh, Ir, Pd, Pt or Au with oxygen or a halogen, the gap in r²SCAN was typically 30 to 50% narrower than HSE06's, which may itself be too wide."], "structure": {"cell": {"a": 5.239, "c": 12.321}, "sites": [["Li", "2c", "1/3", "2/3", 0.25], ["Tl", "2b", 0, 0, 0], ["Pt", "2d", "2/3", "1/3", 0.25], ["F", "12i", 0.0146, 0.3673, 0.6624]], "relaxed_in": "r²SCAN", "starting_structure": "a calculated one from the Alexandria database"}, "values": {"mean_charges_e": {"Li": 0.92, "Tl": 0.95, "Pt": 2.01, "F": -0.65}, "mean_basin_volumes_Å3": {"Li": 3.0, "Tl": 31.7, "Pt": 12.4, "F": 15.3}}, "ground_state": {"method": "r²SCAN", "program": "our DFT code", "energy_above_hull_meV_per_atom": 30, "magnetic_order": "none"}, "notes_on_the_results": {"notes": ["The basins leave out 5% of the cell, where the density is under 0.001 electrons per bohr³."]}, "run_times": {"this_property": ["Our DFT code, r²SCAN single point with Bader charges (18 atoms, 147 k-points): 20 s on 4 vCPUs (Intel Xeon)."]}}